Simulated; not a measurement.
{"material": "amorphous Ta₀.₇Y₀.₃O₁.₆N₀.₄ on GaN", "family": "amorphous insulators on GaN and silicon carbide", "design": {"channel": "GaN", "host": "Ta", "guest": "Y", "share": 0.3, "nitrogen": 0.2}, "what": "one cell of amorphous Ta₀.₇Y₀.₃O₁.₆N₀.₄", "formula": "Ta23Y10N13O53", "method": "Quenched from the melt with the learned potential PET-MAD, which also gave the vibrations, and relaxed with its cell in r²SCAN (our DFT code). The gap with vibrations is from one snapshot, so its difference from the gap at rest is noisy. A gap is at Γ. It passes over one filled level for every 20 anions, and up to as many empty ones that are spread over fewer than ten atoms. The optical permittivity is from r²SCAN in VASP.", "check_against_measurements": {"summary": "Barriers for holes were compared with 18 photoemission values from three groups, mostly of simple oxides on GaN. A change of insulator within one group's values was 0.63 eV off, against 1.03 eV for predicting no change, but among the metal oxides alone it was hardly better than predicting no change. Barriers for electrons failed the same check (1.6 eV off, no better than no change), and oxynitrides, the interface's own dipole and the other properties are unchecked.", "properties": {"barrier for holes": {"bar": "missed, with an error in a change of 0.63 eV, where 0.5 was allowed and predicting no change gives 1.03", "least_change_taken_as_resolved": "0.65 eV"}}, "failed": {"barrier for electrons": "an error in a change of 1.63 eV, against a bar of 0.50 and 1.60 for predicting no change"}}, "known_limit": "Against 12 measured cases on GaN and SiC, ten of this method's conduction edges were within about 0.8 eV, as often high as low. MgO's was about 3 eV too low, and that of an oxide of Al and Ti 1.5 eV too high. So a change in the barrier for electrons between insulators was no better than predicting none.", "caveats": ["By our own rule, a cell is partly crystallised if its cations' strongest Bragg peak is over half a perfect crystal's. Glassy ones have 0.15 to 0.4 of it, and some lie between.", "The hybrid's gaps of these glasses can miss those of real films by about 2 eV either way. Silica's is 9.9 eV against a measured 8.9 (Afanas'ev and Stesmans, 2000), and MgO's barriers on GaN are 2.3 eV for holes and 0.1 for electrons, against a measured 1.2 and 2.8 (Supardan and colleagues, 2019)."], "quench_ps": 13.8, "partly_crystallised": false, "density_g_cm3": 7.412, "optical_permittivity_zz": 4.949, "gap_ev": {"r2scan": 3.369, "hse06": 4.222, "dielectric_dependent_pbe0": 4.592, "dielectric_dependent_pbe0_with_vibrations": 4.379}, "cations": {"Ta": {"anions_around": 5.783, "median_bond_angstrom": 2.0}, "Y": {"anions_around": 7.3, "median_bond_angstrom": 2.329}}, "largest_force_left_ev_angstrom": 0.026, "structure_from_learned_potential": {"lattice_angstrom": [[11.333, 0.0, 0.0], [0.0, 11.333, 0.0], [0.0, 0.0, 11.333]], "sites_fractional": [["O", 0.2629, 0.5091, 0.5247], ["Ta", 0.9081, 0.2474, 0.5308], ["Ta", 0.154, 0.1313, 0.4608], ["Ta", 0.6105, 0.689, 0.5158], ["O", 0.9176, 0.7529, 0.9153], ["O", 0.7043, 0.2909, 0.8366], ["O", 0.8841, 0.3408, 0.0987], ["Ta", 0.6592, 0.8988, 0.8298], ["Ta", 0.6986, 0.417, 0.7272], ["Y", 0.3905, 0.5005, 0.6884], ["O", 0.4773, 0.7184, 0.363], ["N", 0.9784, 0.1092, 0.4473], ["Ta", 0.1049, 0.4619, 0.5998], ["Y", 0.4428, 0.0797, 0.9059], ["O", 0.2822, 0.2355, 0.4141], ["O", 0.6744, 0.732, 0.8556], ["O", 0.7393, 0.6457, 0.0695], ["O", 0.7792, 0.9296, 0.0746], ["Ta", 0.0546, 0.5394, 0.3184], ["N", 0.8196, 0.9442, 0.8389], ["Y", 0.6005, 0.2262, 0.3828], ["Ta", 0.0688, 0.4431, 0.8595], ["O", 0.8206, 0.3635, 0.6305], ["O", 0.6541, 0.5852, 0.402], ["N", 0.445, 0.6546, 0.5734], ["O", 0.5909, 0.4629, 0.045], ["O", 0.1489, 0.6669, 0.2778], ["O", 0.8022, 0.9946, 0.3074], ["O", 0.9319, 0.5743, 0.2107], ["Ta", 0.9863, 0.1749, 0.0562], ["N", 0.0389, 0.5922, 0.4857], ["O", 0.7123, 0.1944, 0.2159], ["Y", 0.8445, 0.1449, 0.8162], ["O", 0.8245, 0.1521, 0.009], ["O", 0.5878, 0.1115, 0.048], ["N", 0.3755, 0.3288, 0.1664], ["N", 0.3512, 0.8747, 0.2459], ["Ta", 0.668, 0.0246, 0.1669], ["O", 0.0884, 0.801, 0.6551], ["O", 0.9867, 0.5337, 0.9748], ["N", 0.6277, 0.8696, 0.6587], ["O", 0.5308, 0.9004, 0.9427], ["Y", 0.1601, 0.846, 0.1984], ["O", 0.4281, 0.9325, 0.505], ["O", 0.2614, 0.7584, 0.0422], ["O", 0.5524, 0.0574, 0.3097], ["Ta", 0.4896, 0.8958, 0.3358], ["O", 0.0028, 0.0606, 0.9169], ["O", 0.3595, 0.5423, 0.3069], ["Ta", 0.9031, 0.6491, 0.0608], ["O", 0.6476, 0.838, 0.4331], ["N", 0.573, 0.8812, 0.1803], ["Y", 0.6841, 0.2914, 0.0396], ["N", 0.2346, 0.4902, 0.9649], ["O", 0.9823, 0.7881, 0.1121], ["O", 0.9403, 0.4023, 0.3698], ["O", 0.1621, 0.4176, 0.291], ["N", 0.0727, 0.3028, 0.5555], ["O", 0.6016, 0.0638, 0.7832], ["Ta", 0.6027, 0.6044, 0.9578], ["N", 0.997, 0.5181, 0.7264], ["O", 0.0106, 0.863, 0.3674], ["O", 0.2054, 0.427, 0.7374], ["O", 0.1421, 0.2514, 0.0546], ["O", 0.7846, 0.2527, 0.4173], ["Ta", 0.9688, 0.0225, 0.2951], ["Ta", 0.3284, 0.3693, 0.3192], ["Ta", 0.5261, 0.0008, 0.63], ["Y", 0.2738, 0.8601, 0.6507], ["N", 0.0144, 0.0084, 0.1243], ["Ta", 0.0335, 0.7636, 0.5072], ["O", 0.1971, 0.0304, 0.5752], ["O", 0.6985, 0.4091, 0.2427], ["Ta", 0.4248, 0.8544, 0.085], ["O", 0.2951, 0.6999, 0.7966], ["Ta", 0.8401, 0.3283, 0.2598], ["O", 0.1543, 0.0374, 0.3224], ["Ta", 0.3385, 0.6495, 0.4406], ["O", 0.9558, 0.1888, 0.2323], ["O", 0.8509, 0.1244, 0.6283], ["Ta", 0.2829, 0.3342, 0.027], ["N", 0.4754, 0.6798, 0.0456], ["O", 0.8762, 0.7911, 0.5638], ["O", 0.9949, 0.2973, 0.8744], ["O", 0.3365, 0.9823, 0.0276], ["O", 0.6202, 0.0985, 0.5344], ["O", 0.3877, 0.9954, 0.733], ["Y", 0.5553, 0.5386, 0.2456], ["O", 0.5491, 0.398, 0.6646], ["O", 0.3687, 0.26, 0.9127], ["O", 0.7019, 0.607, 0.6336], ["Ta", 0.9195, 0.918, 0.9872], ["Y", 0.78, 0.9605, 0.5108], ["Ta", 0.3268, 0.6369, 0.9438], ["O", 0.74, 0.525, 0.8477], ["O", 0.4717, 0.5555, 0.8538], ["O", 0.4851, 0.376, 0.3818], ["O", 0.227, 0.7677, 0.4784], ["Y", 0.8465, 0.6811, 0.7435]]}, "structure_after_r2scan": {"lattice_angstrom": [[10.838, -0.124, 0.153], [-0.124, 11.166, 0.396], [0.153, 0.396, 11.275]], "sites_fractional": [["O", 0.2525, 0.5088, 0.4964], ["Ta", 0.8754, 0.2705, 0.5038], ["Ta", 0.1333, 0.1358, 0.4867], ["Ta", 0.6385, 0.7039, 0.4991], ["O", 0.9236, 0.756, 0.9], ["O", 0.8005, 0.3113, 0.8153], ["O", 0.8273, 0.3891, 0.0713], ["Ta", 0.6475, 0.9444, 0.8577], ["Ta", 0.761, 0.4561, 0.7274], ["Y", 0.4288, 0.4781, 0.646], ["O", 0.5168, 0.7255, 0.3537], ["N", 0.957, 0.114, 0.4434], ["Ta", 0.0962, 0.4548, 0.5969], ["Y", 0.366, 0.0547, 0.917], ["O", 0.2774, 0.2374, 0.4538], ["O", 0.6626, 0.7712, 0.8786], ["O", 0.7301, 0.6294, 0.0794], ["O", 0.7951, 0.9139, 0.0811], ["Ta", 0.0401, 0.5252, 0.3173], ["N", 0.8262, 0.9652, 0.8404], ["Y", 0.5583, 0.2421, 0.3663], ["Ta", 0.1097, 0.4378, 0.8593], ["O", 0.8046, 0.403, 0.5748], ["O", 0.7105, 0.6146, 0.3909], ["N", 0.457, 0.6522, 0.5486], ["O", 0.5775, 0.4407, 0.0077], ["O", 0.152, 0.6534, 0.2968], ["O", 0.8033, 0.0016, 0.2924], ["O", 0.9349, 0.5642, 0.1944], ["Ta", 0.0354, 0.1545, 0.0479], ["N", 0.002, 0.5735, 0.4839], ["O", 0.6979, 0.1972, 0.1691], ["Y", 0.9252, 0.153, 0.7902], ["O", 0.8763, 0.1573, 0.9864], ["O", 0.6398, 0.0646, 0.9979], ["N", 0.4022, 0.3254, 0.2257], ["N", 0.3366, 0.8239, 0.2895], ["Ta", 0.681, 0.0144, 0.1599], ["O", 0.0234, 0.7815, 0.655], ["O", 0.0268, 0.5281, 0.9719], ["N", 0.6335, 0.9059, 0.6803], ["O", 0.483, 0.8976, 0.9493], ["Y", 0.152, 0.8311, 0.1894], ["O", 0.4002, 0.9241, 0.5173], ["O", 0.2622, 0.7235, 0.0627], ["O", 0.533, 0.0645, 0.291], ["Ta", 0.478, 0.9077, 0.3532], ["O", 0.0581, 0.0327, 0.9061], ["O", 0.3831, 0.5534, 0.3026], ["Ta", 0.9012, 0.6255, 0.0304], ["O", 0.629, 0.8745, 0.443], ["N", 0.5646, 0.8825, 0.1835], ["Y", 0.6761, 0.2698, 0.9743], ["N", 0.2718, 0.4594, 0.9717], ["O", 0.9881, 0.7642, 0.0904], ["O", 0.9181, 0.3756, 0.3493], ["O", 0.1579, 0.4074, 0.2974], ["N", 0.0519, 0.2926, 0.564], ["O", 0.5424, 0.0822, 0.7918], ["Ta", 0.6055, 0.5997, 0.9423], ["N", 0.9962, 0.4831, 0.7347], ["O", 0.0117, 0.8602, 0.3529], ["O", 0.2298, 0.4357, 0.7203], ["O", 0.2121, 0.2133, 0.0688], ["O", 0.7529, 0.2138, 0.3964], ["Ta", 0.983, 0.0312, 0.2967], ["Ta", 0.3238, 0.3885, 0.3626], ["Ta", 0.4965, 0.0034, 0.6449], ["Y", 0.2254, 0.8418, 0.6658], ["N", 0.0293, 0.9945, 0.1263], ["Ta", 0.007, 0.7481, 0.4953], ["O", 0.1423, 0.0244, 0.6104], ["O", 0.6694, 0.4037, 0.2712], ["Ta", 0.4222, 0.8254, 0.101], ["O", 0.241, 0.6936, 0.8153], ["Ta", 0.8101, 0.3223, 0.2223], ["O", 0.1571, 0.0573, 0.3412], ["Ta", 0.3388, 0.672, 0.4126], ["O", 0.9655, 0.2007, 0.1991], ["O", 0.8178, 0.1535, 0.6268], ["Ta", 0.347, 0.3215, 0.0643], ["N", 0.4838, 0.664, 0.0532], ["O", 0.8347, 0.8028, 0.5271], ["O", 0.0695, 0.276, 0.8899], ["O", 0.2991, 0.9496, 0.0759], ["O", 0.5682, 0.1146, 0.5313], ["O", 0.343, 0.9735, 0.7459], ["Y", 0.5932, 0.5821, 0.2359], ["O", 0.597, 0.4141, 0.7398], ["O", 0.4486, 0.2315, 0.9726], ["O", 0.71, 0.6221, 0.6426], ["Ta", 0.935, 0.9102, 0.9803], ["Y", 0.7575, 0.0138, 0.5002], ["Ta", 0.327, 0.6259, 0.942], ["O", 0.7789, 0.5661, 0.8631], ["O", 0.4694, 0.5968, 0.8331], ["O", 0.4637, 0.3828, 0.4696], ["O", 0.1959, 0.7501, 0.5004], ["Y", 0.8176, 0.7653, 0.735]]}, "run_times": ["r²SCAN and HSE06 on the channel's crystal in our DFT code (4 atoms): 11 s on 16 vCPUs (Intel Xeon).", "melt, quench and vibrations of the glass with PET-MAD, 6 runs (99 atoms): 1,079 to 2,086 s each on 4 vCPUs (AMD EPYC, Intel Xeon).", "r²SCAN relaxation of the glass in our DFT code, 6 runs (99 atoms): 281 to 701 s each on 16 vCPUs (Intel Xeon).", "levels of the glass in our DFT code, once with HSE06 and twice with dielectric-dependent PBE0, 6 runs (99 atoms): 292 to 492 s each on 16 vCPUs (Intel Xeon).", "melt and quench of the insulator on the channel with PET-MAD, 10 runs (284 atoms): 744 to 3,537 s each on 16 vCPUs (AMD EPYC, Intel Xeon).", "r²SCAN relaxation of the stack in our DFT code, 10 runs (374 atoms): 441 to 2,018 s each on 16 vCPUs (Intel Xeon)."]}